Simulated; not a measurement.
{"formula": "Cd2P6O17", "space_group": "P2_1/c", "property": "band gap", "method": {"name": "HSE06, without phonons or spin–orbit coupling, but for the values that name the coupling", "program": "dft"}, "notes": ["Coordinates of k are in the reciprocal axes of the conventional cell."], "values": {"band_gap_eV": 6.45, "gap_type": "indirect", "valence_top_at": "zone-boundary point k = (0, 0.5, 0.5)", "conduction_bottom_at": "Γ", "least_direct_gap_eV": 6.63, "least_direct_gap_at": "Γ", "band_gap_with_spin_orbit_eV": 6.44}, "structure": {"cell": {"a": 5.518, "b": 18.145, "c": 7.64, "beta": 111.66}, "sites": [["Cd", "4e", 0.4042, 0.0722, 0.6421], ["P", "4e", 0.0064, 0.0299, 0.1948], ["P", "4e", 0.2123, 0.6773, 0.0269], ["P", "4e", 0.2354, 0.6689, 0.4216], ["O", "2a", 0, 0, 0], ["O", "4e", 0.0115, 0.1178, 0.1578], ["O", "4e", 0.0136, 0.1275, 0.5345], ["O", "4e", 0.1019, 0.7402, 0.4605], ["O", "4e", 0.2392, 0.5117, 0.279], ["O", "4e", 0.2654, 0.0113, 0.3423], ["O", "4e", 0.3228, 0.6875, 0.2538], ["O", "4e", 0.442, 0.6651, 0.9751], ["O", "4e", 0.4503, 0.6396, 0.5841]], "relaxed_in": "r²SCAN", "starting_structure": "a measured one from the Crystallography Open Database"}, "ground_state": {"method": "r²SCAN", "program": "dft", "energy_above_hull_meV_per_atom": 2, "band_gap_eV": 5.24, "magnetic_order": "none"}, "notes_on_the_results": {"notes": ["The gap with spin–orbit coupling is HSE06's, less the 0.01 eV that the coupling takes from the gap in r²SCAN on this structure."], "on_the_method": {"known_error": "In our tests on 19 crystals other than halides to which it gave over 6 eV, HSE06 missed the measured gap, mostly an edge of absorption, by 0.65 eV on average, and was usually too narrow."}}, "run_times": {"this_property": ["HSE06 single point with band energies (50 atoms, 10 k-points, bands at 6 k-points): 38 s on 32 vCPUs (AMD EPYC).", "r²SCAN+SOC single point with band energies (50 atoms, 16 k-points, with a search for the band edges over many further k-points): 51 s on 16 vCPUs (AMD EPYC).", "Together these used 34 vCPU-minutes.", "Of these, the runs added for a study of the band edges with spin–orbit coupling (methods run: r²SCAN+SOC) used 14 vCPU-minutes.", "A calculation may also rest on runs that weren't added for it."]}}